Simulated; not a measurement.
{"title": "F₂ breaking the last Si–O back bond of (*O)SiF₃, on α-quartz SiO₂(0001) with 9.7 geminal silanols per nm² (after 1 HF)", "sort": "cleavage of the last back bond", "process": "chemical etching, by neutral molecules or atoms in a vacuum, with no ions, light or solvent", "equation": "(*O)SiF₃ + F₂(g) → *OF + SiF₄(g)", "notation": "A star marks an atom that is bound to the rest of the solid, a dot a dangling bond, and (g) one molecule or atom in the gas.", "surface": "α-quartz SiO₂(0001) with 9.7 geminal silanols per nm². On the reacting Si atom, F and F took the place of OH and OH. The surface had already been through (*O)₂SiF₂ + HF(g) → (*O)SiF₃ + *OH. Each earlier step gave the lowest such product that a search found, whatever its barrier.", "molecules": ["F₂, fluorine"], "series": [{"series": "A molecule breaks one of a surface atom's bonds (the proton's relay: none; the surface: α-quartz SiO₂(0001) with 9.7 geminal silanols per nm²; the site: 1; the bond: to *O (a back bond); the atom's end groups: F₃; the atom's bonds to the solid: 1; the earlier steps: 1 × HF)", "what_changes": "the etchant", "here": "F₂"}, {"series": "A molecule breaks one of a surface atom's bonds (the etchant: F₂; the proton's relay: none; the atom's end groups: F₃; the atom's bonds to the solid: 1; the earlier steps: 1 × HF; the kind of bond: one to the solid)", "what_changes": "the surface and its site", "here": "α-quartz SiO₂(0001) with 9.7 geminal silanols per nm²; site 1; (*O)SiF₃; bond to *O (a back bond)"}, {"series": "A molecule breaks one of a surface atom's bonds (the etchant: F₂; the proton's relay: none; the surface: α-quartz SiO₂(0001) with 9.7 geminal silanols per nm²; the site: 1; the atom's end groups at first: F₂; the kind of bond: one to the solid; the earlier steps' gas: HF)", "what_changes": "the number of earlier steps on that atom", "here": "1, (*O)SiF₃, bond to *O (a back bond)"}, {"series": "A molecule breaks one of a surface atom's bonds (the etchant: X₂; the proton's relay: none; the surface: α-quartz SiO₂(0001) with 9.7 geminal silanols per nm²; the site: 1; the bond: to *O (a back bond); the atom's end groups: X₃; the atom's bonds to the solid: 1; the earlier steps: 1 × HX)", "what_changes": "the halogen X", "here": "F"}], "method": {"slab": "The slab was cut from the bulk crystal, with five planes of Si. Its lowest layers are held at the bulk's places, and their cut bonds are capped with OH. Its top was annealed with the learned potential PET-MAD-S 1.6, and r²SCAN+rVV10 then chose among several forms. For this record DFT relaxed all but the 56 held atoms of the slab's 147 (Si₃₅H₂₇O₈₂F₃), in a periodic cell of 12.88 by 12.88 Å at 120° (1.44 nm²) that is 22.5 Å high. The cell's sides and the held atoms' places were set beforehand, with our DFT code, another plane-wave PAW code.", "dft": "Plane-wave PAW DFT in VASP 6.6.1, with a cutoff of 500 eV, the Γ point alone, Gaussian smearing of 0.01 eV and a dipole correction. Each gas is one molecule in a box, at the same cutoff. The PAW datasets are VASP's F_GW_new, H_GW, O_GW_new and Si, whose projectors are applied in real space on slabs. Structures were converged on r²SCAN+rVV10's own forces, to 0.03 eV/Å unless a doubt says otherwise, by our optimiser, in which a learned potential only chooses the next point. Each energy is then a single point from a fresh start, with its total moment held at a whole number. Where a closed shell on a slab had orbitals that polarise easily, or a narrow gap, a start with opposed moments was tried too, and a triplet if that won, if the gap was narrow or, in r²SCAN+rVV10, if one atom had filled and empty levels close together. A molecule with a small gap was tried at other total moments. Other methods began from r²SCAN+rVV10's moments, and on a slab kept an open shell's total. The lowest state is given, and that search can miss a lower one. The values in HSE06-D3(BJ), rev-vdW-DF2 and RPBE are such single points on r²SCAN+rVV10's structures, and not those methods' own minima or saddles. RPBE has no dispersion term, so can put a state that dispersion binds, as it does a large adsorbed molecule, far too high. Short launches in RPBE start each run, seed its spins, and print the charges of r²SCAN+rVV10's orbitals, which they then hold still. Their energies and forces, of which VASP can warn, aren't used. HSE06's exact exchange is on VASP's coarser grid (PRECFOCK = Fast), which by an estimate puts about 1% of such cases off by 0.02 to 0.05 eV, or over 10% of a small value.", "search": "Paths were searched with the potential PET-MAD (PET-MAD-S 1.6, learned from r²SCAN without spin), with D3(BJ) added. From 1 choice of reacting atoms it relaxed 128 poses with the bonds half made, tried to climb from 26 of them to saddles, and drove the bonds from 42 other starts, and found 0 paths. A path, or another reaction altogether, may exist. Beside those counts, a second search from 40 new starts, with another learned potential, offered DFT no further path. Paths that begin after some other reaction were refused. The lowest product was also sought by a second search, from new starts. A further try sought open lines along which to lead the etchant to the bond, but none looked promising in PET-MAD, so DFT followed none.", "zero_point_terms": "They are harmonic, from the vibrations of 8 atoms at and around the reacting bonds, with all the others held. DFT's are from central differences of 0.03 Å, which soften the turning of an X–H, so that a free H₂'s or HF's reads up to about 200i cm⁻¹. "}, "known_errors": ["Where 17 saddles from the same search were set against experiments, mostly for small molecules on silicon and metals, r²SCAN+rVV10's energy from the gas was off by 0.38 eV on average (70% of their mean size), and too low in 16. Against seven measured activation energies of eliminations from silanes, halodisilanes and germanes in the gas, r²SCAN+rVV10 with zero-point terms was off by 0.18 eV on average (8%), and missed our mark on the changes between like reactions (0.28 eV off, or about 100% of their mean size). On those molecules ωB97M-V (7%) and CCSD(T) (5%) met our marks. The highest step of one atom's removal didn't predict the measured activation energies of eight whole etches of Si and SiO₂, and missed our mark. Three of those, all by halogens or their atoms, had a stage for which no path to a stable product was found, and the other five were off by 0.8 eV on average (about 80%). These checks, and any counts of repeated searches, are from calculations in our DFT code, another code. The quickest 26 of 28 steps that were searched afresh in both codes had the same sort of outcome, though in one a search found only a part of the path. Their r²SCAN+rVV10 barriers and other energies differed by a mean 0.018 eV (under 2%), and by at most 0.05 eV but for two reaction energies (0.13 and 0.28 eV), whose searches probably found different products. The other 2 weren't compared.", "In a random 44 steps with a whole barrier, a harder search from another seed moved that by a mean 0.04 eV (3%), and lowered no highest saddle by over 0.05 eV, but in two it found only a barrier 0.3 or 0.5 eV (5 or 48%) higher. Of eight with a partial or stray path, it lowered one by 1.05 eV (75% of those barriers' mean). Of 11 with no barrier, it gave a saddle in one. ", "Energies are electronic ones, extrapolated to no smearing, with no zero-point, thermal or entropy terms and no spin–orbit coupling. They hold for this slab and coverage, and the slab's size wasn't varied for this case.", "A surface that earlier steps prepared may not be in its lowest form. "], "doubts": ["In this step both of the molecule's halves form new bonds. A step in which one atom is taken and the rest escapes as a radical wasn't searched, and may be easier."], "reacting_bonds": {"mechanism_searched": "The reacting Si atom gains F, and the O atom from which it parts gains F.", "where_the_product's_search_began": "directly", "bonds_to_form": ["Si85–F148", "O78–F149"], "bonds_to_break": ["F148–F149", "Si85–O78"]}, "outcome": "No path for this step was found, so the barrier is unknown. The search ended thus: “The search with the potential found no path.” The product is the lowest that a separate search with the potential found, relaxed by DFT.", "values": [{"quantity": "barrier", "definition": "No path was found.", "eV": null}, {"quantity": "reaction energy", "definition": "The energy of the products apart less that of the reactants apart. It's negative where the step releases energy.", "eV": {"r²SCAN+rVV10": -0.89, "HSE06-D3(BJ)": -0.79, "rev-vdW-DF2": -0.98, "RPBE": -1.6}, "agreement": "The slab's 3 methods with dispersion agree on the sign, and span 0.19 eV, or 21% of r²SCAN+rVV10's value. RPBE, without dispersion, has the same sign as r²SCAN+rVV10.", "zero_point_term_to_add_eV": {"r²SCAN+rVV10": 0.0}}], "states": {"about": "All of these are r²SCAN+rVV10's, unless a key names another method. An atom's number is its place in the cell, and a bonded neighbour is any atom within about 1.3 times the sum of the covalent radii, which at a saddle can be a mere contact. A slab's gap and edges are those of the whole thin slab at its k-points, surface states and underside included, so they aren't the material's own. Where a molecule has no bound empty level, its LUMO is a state of its box. The dipole is the whole cell's, and is positive where its positive end is on top. Bader's charges are from VASP's smooth valence density, in basins that critic2 found, and in tests lay up to 0.23 e from those of our DFT code (about 6% of Si's, and 10% of H's). ", "in_order": [{"state": "the surface before the step", "is": "a minimum", "lengths_Å": {"Si85–O78": 1.58}, "bonded_neighbours_Å": {"O78": "Si85 1.58, Si66 1.62", "Si85": "F145 1.57, F146 1.58, F144 1.60, O78 1.58"}, "bader_charges_e": {"O78": -1.63, "Si85": 3.29}, "gap_eV": {"r²SCAN+rVV10": 6.26, "HSE06-D3(BJ)": 7.45}, "band_edges_from_the_vacuum_eV": {"r²SCAN+rVV10": {"highest_filled": -8.18, "lowest_empty": -1.93}, "HSE06-D3(BJ)": {"highest_filled": -9.12, "lowest_empty": -1.67}}, "dipole_e_Å": -0.07, "angles_deg": {"Si85–O78–Si66": 161}}, {"state": "the arriving gas", "is": "a molecule of F₂", "lengths_Å": {"F148–F149": 1.4}, "bonded_neighbours_Å": {"F148": "F149 1.40", "F149": "F148 1.40"}, "bader_charges_e": {"F148": 0.0, "F149": 0.0}, "homo_lumo_gap_eV": {"r²SCAN+rVV10": 4.66, "HSE06-D3(BJ)": 7.13}}, {"state": "the surface after the step", "is": "a minimum", "lengths_Å": {"O78–F149": 1.46}, "bonded_neighbours_Å": {"O78": "F149 1.46, Si66 1.69", "F149": "O78 1.46"}, "bader_charges_e": {"O78": -0.63, "F149": -0.23}, "gap_eV": {"r²SCAN+rVV10": 4.05, "HSE06-D3(BJ)": 5.89}, "band_edges_from_the_vacuum_eV": {"r²SCAN+rVV10": {"highest_filled": -8.12, "lowest_empty": -4.07}, "HSE06-D3(BJ)": {"highest_filled": -9.05, "lowest_empty": -3.16}}, "dipole_e_Å": -0.03}, {"state": "the leaving gas", "is": "a molecule of SiF₄", "lengths_Å": {"Si85–F148": 1.56}, "bonded_neighbours_Å": {"Si85": "F146 1.56, F145 1.56, F144 1.56, F148 1.56", "F148": "Si85 1.56"}, "bader_charges_e": {"Si85": 3.3, "F148": -0.82}, "homo_lumo_gap_eV": {"r²SCAN+rVV10": 10.5, "HSE06-D3(BJ)": 11.51}}]}, "structures": {"about": "Positions in Å of the reacting groups and the atoms that hold them, with the vacuum along +z. The minima and saddles are r²SCAN+rVV10's. The slab is periodic in its plane, so two bonded atoms may be printed a cell apart.", "the surface before the step": "Si66 4.15 0.95 12.48; O78 3.81 -0.02 13.74; Si85 3.01 -0.80 14.86; F144 3.99 -0.86 16.12; F145 2.75 -2.31 14.56; F146 1.77 -0.02 15.46", "the surface after the step": "Si66 4.20 0.97 12.43; O78 4.05 -0.29 13.56; F149 3.54 0.36 14.75"}, "run_times": ["r²SCAN+rVV10 relaxation in VASP, with the learned potential PET-MAD choosing the steps (145 atoms): 900 s on 16 vCPUs (AMD EPYC).", "r²SCAN+rVV10 single point in VASP, after a rough start in RPBE, 16 runs (144 to 149 atoms): 269 to 443 s each on 32 vCPUs (AMD EPYC, Intel Xeon).", "search for the lowest product with the learned potential PET-MAD and D3(BJ), 3 runs (147 to 149 atoms): 530 to 991 s each on 16 vCPUs (AMD EPYC, Intel Xeon).", "r²SCAN+rVV10 relaxation in VASP, with the learned potential PET-MAD choosing the steps, 15 runs (144 to 149 atoms): 281 to 8,678 s each on 32 vCPUs (AMD EPYC, Intel Xeon).", "r²SCAN+rVV10 relaxation of a molecule in VASP, with the learned potential PET-MAD choosing the steps, 4 runs (2 to 5 atoms): 112 to 200 s each on 8 vCPUs (AMD EPYC, Intel Xeon).", "r²SCAN+rVV10 single point of a molecule in VASP, after a rough start in RPBE, 4 runs (2 to 5 atoms): 82 to 106 s each on 8 vCPUs (AMD EPYC).", "relaxations with the learned potential PET-MAD and D3(BJ) (147 atoms): 961 s on 8 vCPUs (AMD EPYC).", "search for the step's paths with the learned potential PET-MAD and D3(BJ), 2 runs (149 atoms): 5,915 to 24,209 s each on 16 vCPUs (AMD EPYC).", "starts for a second search with the learned potential PET-MAD and D3(BJ), 2 runs (149 atoms): 616 to 720 s each on 8 vCPUs (AMD EPYC).", "searches for saddles and their ends with a learned potential, and not DFT, 2 runs (149 atoms): 107 to 226 s each on one shared H100.", "first guesses at the step's saddles with the learned potential PET-MAD and D3(BJ) (149 atoms): 442 s on 16 vCPUs (Intel Xeon).", "relaxations with a learned potential, and not DFT (144 atoms): 23 s on one shared H100.", "checks of the proposed structures with the learned potential PET-MAD and D3(BJ) (149 atoms): 59 s on 8 vCPUs (AMD EPYC).", "rev-vdW-DF2 single point of a molecule in VASP, after a rough start in RPBE, 2 runs (2 to 5 atoms): 32 to 82 s each on 8 vCPUs (AMD EPYC).", "RPBE single point of a molecule in VASP, after a rough start in RPBE, 2 runs (2 to 5 atoms): 15 to 48 s each on 8 vCPUs (AMD EPYC).", "HSE06-D3(BJ) single point of a molecule in VASP, after a rough start in RPBE, 2 runs (2 to 5 atoms): 27 to 30 s each on 8 vCPUs (AMD EPYC).", "rev-vdW-DF2 single point in VASP, after a rough start in RPBE, 5 runs (144 to 149 atoms): 257 to 755 s each on 16 vCPUs (AMD EPYC, Intel Xeon).", "RPBE single point in VASP, after a rough start in RPBE, 5 runs (144 to 149 atoms): 173 to 342 s each on 16 vCPUs (AMD EPYC).", "HSE06-D3(BJ) single point in VASP, after a rough start in RPBE, 5 runs (144 to 149 atoms): 362 to 919 s each on 32 vCPUs (AMD EPYC, Intel Xeon).", "r²SCAN+rVV10 force constants by finite differences in VASP, 5 runs (144 to 149 atoms): 1,924 to 4,966 s each on 32 vCPUs (AMD EPYC, Intel Xeon).", "r²SCAN+rVV10 force constants by finite differences in VASP, 2 runs (2 to 5 atoms): 323 to 644 s each on 8 vCPUs (AMD EPYC).", "single points on a second search's paths with the learned potential PET-MAD and D3(BJ) (149 atoms): 96 s on 4 vCPUs (Intel Xeon).", "r²SCAN+rVV10 search for saddles and their ends in VASP, with the learned potential PET-MAD choosing the steps (149 atoms): 86,472 s on 32 vCPUs (AMD EPYC).", "search for open lines to the bond with the learned potential PET-MAD and D3(BJ) (149 atoms): 1,467 s on 16 vCPUs (AMD EPYC)."]}